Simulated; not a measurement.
{"formula": "Ag9Zn2Ga", "space_group": "P4/mmm", "property": "plasma frequency and Fermi velocity", "method": {"name": "r²SCAN", "program": "The DFT code and BoltzTraP2 26.3.1", "known_error": "In our tests on 28 metals, its plasma frequencies missed the measured ones by 13% in the median and were mostly too high, most of all in the magnets Fe and FeSn, at 1.7 and 2.6 times the measured."}, "notes": ["BoltzTraP2 interpolated the bands from 4416 irreducible k-points. The sums over the Fermi surface are at 300 K, without spin–orbit coupling. The plasma frequency is Drude's, unscreened. All electrons are taken to have one mean free path λ, which isn't calculated. Correlations that make electrons heavier are left out."], "structure": {"cell": {"a": 4.051, "c": 12.15}, "sites": [["Ag", "1a", 0, 0, 0], ["Ag", "2e", 0, 0.5, 0.5], ["Ag", "2g", 0, 0, 0.3345], ["Ag", "4i", 0, 0.5, 0.169], ["Zn", "2h", 0.5, 0.5, 0.3348], ["Ga", "1c", 0.5, 0.5, 0]], "relaxed_in": "r²SCAN", "starting_structure": "a calculated one from the Alexandria database"}, "values": {"plasma_frequency_eV": 7.69, "rms_fermi_velocity_1e5_m_per_s": 11.6, "resistivity_times_mean_free_path_1e-16_ohm_m2": 10.0, "lowest_plasma_frequency_eV": 7.41, "highest_plasma_frequency_eV": 7.83, "resistivity_times_mean_free_path_along_best_axis_1e-16_ohm_m2": 9.62, "resistivity_times_mean_free_path_along_worst_axis_1e-16_ohm_m2": 10.9}, "ground_state": {"method": "r²SCAN", "program": "dft", "energy_above_hull_meV_per_atom": 26, "magnetic_order": "none"}, "notes_on_the_results": {"notes": ["The plasma frequency is 7.83 eV in the ab plane and 7.41 along c, with a root mean square of 7.69. On their own k-mesh, these sums have 0.28 states per eV and atom at the Fermi level.", "The resistivity times λ is 9.62 × 10⁻¹⁶ Ω m² in the ab plane and 10.9 along c, with a harmonic mean of 10.0."]}, "run_times": {"this_property": ["r²SCAN single point with band energies (12 atoms, 256 k-points, bands at 50 k-points): 26 s on 4 vCPUs (AMD EPYC).", "r²SCAN single point with band energies, 17 runs (12 atoms, 256 k-points): from 13 s (bands at 112 k-points) to 35 s (bands at 320 k-points) on 16 vCPUs (AMD EPYC), summing to 7.2 min.", "BoltzTraP2, band interpolation and Boltzmann transport, 5 runs (12 atoms, 8 bands): from 15 s (50 irreducible k-points) to 33 s (1,683 irreducible k-points) on 4 vCPUs, summing to 1.8 min.", "BoltzTraP2, band interpolation and Boltzmann transport (12 atoms, 8 bands, 4,416 irreducible k-points): 2.8 min on 32 vCPUs (AMD EPYC).", "Together these used 3.6 vCPU-hours."]}}